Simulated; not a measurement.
{"formula": "Ba2CuZnSn2", "space_group": "P-6m2", "property": "plasma frequency and Fermi velocity", "method": {"name": "r²SCAN", "program": "The DFT code and BoltzTraP2 26.3.1", "known_error": "In our tests on 28 metals, its plasma frequencies missed the measured ones by 13% in the median and were mostly too high, most of all in the magnets Fe and FeSn, at 1.7 and 2.6 times the measured."}, "notes": ["BoltzTraP2 interpolated the bands from 560 irreducible k-points. The sums over the Fermi surface are at 300 K, without spin–orbit coupling. The plasma frequency is Drude's, unscreened. All electrons are taken to have one mean free path λ, which isn't calculated. Correlations that make electrons heavier are left out."], "structure": {"cell": {"a": 4.601, "c": 10.169}, "sites": [["Ba", "2g", 0, 0, 0.2421], ["Cu", "1c", "1/3", "2/3", 0], ["Zn", "1f", "2/3", "1/3", 0.5], ["Sn", "1d", "1/3", "2/3", 0.5], ["Sn", "1e", "2/3", "1/3", 0]], "relaxed_in": "r²SCAN", "starting_structure": "a calculated one from the Open Quantum Materials Database"}, "values": {"plasma_frequency_eV": 3.04, "rms_fermi_velocity_1e5_m_per_s": 6.0, "resistivity_times_mean_free_path_1e-16_ohm_m2": 35.3, "lowest_plasma_frequency_eV": 0.32, "highest_plasma_frequency_eV": 3.71, "resistivity_times_mean_free_path_along_best_axis_1e-16_ohm_m2": 23.7, "resistivity_times_mean_free_path_along_worst_axis_1e-16_ohm_m2": null}, "ground_state": {"method": "r²SCAN", "program": "dft", "energy_above_hull_meV_per_atom": 66, "magnetic_order": "none"}, "notes_on_the_results": {"notes": ["The plasma frequency is 3.71 eV in the ab plane and 0.32 along c, with a root mean square of 3.04. On their own k-mesh, these sums have 0.31 states per eV and atom at the Fermi level.", "The resistivity times λ is 23.7 × 10⁻¹⁶ Ω m² in the ab plane and 1800 along c, with a harmonic mean of 35.3. A product of over 999 isn't given as a value, since it is only rough, and the k-mesh's noise can make it far too low."]}, "run_times": {"this_property": ["r²SCAN single point with band energies, 2 runs (6 atoms, 324 k-points): 15 s (bands at 42 k-points) and 36 s (bands at 96 k-points) on 4 vCPUs.", "r²SCAN single point with band energies, 5 runs (6 atoms, 324 k-points): from 12 s (bands at 220 k-points) to 17 s (bands at 560 k-points) on 16 vCPUs (AMD EPYC), summing to 73 s.", "BoltzTraP2, band interpolation and Boltzmann transport, 4 runs (6 atoms, 6 bands): from 5 s (42 irreducible k-points) to 10 s (560 irreducible k-points) on 4 vCPUs (AMD EPYC), summing to 28 s.", "Together these used 25 vCPU-minutes."]}}